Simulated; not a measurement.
{"series": "F at the O vacancy of amorphous Al₂O₃ in a stack of amorphous Al₂O₃ on amorphous In₃GaZn₂O₈, by its depth at interface 1, amorphous In₃GaZn₂O₈ under amorphous Al₂O₃", "what_changes": "its depth, and with it the local bonds and strain, which differ from site to site", "about": "These values are gathered from the members' own records, and the series may have further members that aren't given here. A pair of members is compared in the methods that have both. The methods disagree on it if two put it in opposite orders, each by more than any stated margin, and it's otherwise too close to tell if one is within that margin. Signs are counted likewise. A percentage is null where the mean size is within the margin. Agreement between methods doesn't show that they're right.", "quantities": [{"quantity": "the binding energy against the free atoms or radicals, in eV, with the Fermi level at mid-gap in amorphous In₃GaZn₂O₈", "methods_and_checks": ["Plane-wave PAW DFT, with waves that fade out about a cutoff of 510 eV and end at 561, the one k-point (¼, ¼, ¼) and 0.01 eV of Gaussian smearing. The meta-GGA r²SCAN and the screened hybrid HSE06 each relaxed all the atoms, at a fixed lattice. The learned potential PET-MAD proposed the forms. Each defect is in its lowest held charge, and a group such as OH is whole unless a note says otherwise. A layer's band edges are calculated apart, in the same functional on a k-mesh, and lined up by the potential at its inner atoms. They are the bulk material's, and lack a thin layer's confinement, though a monolayer's are those of the lone sheet. A crystal's have r²SCAN's shift from spin–orbit coupling, which nothing else has, and a glass's lie in the tails of its bands. Against 10 measured activation energies of H₂'s reaction with dangling bonds and of the H's loss, with zero-point terms, HSE06 was 0.35 eV off on average (16% of their size). That missed our marks, but beat predicting no change between like cases. The others' mean misses were: HISS 0.36 eV (17%), r²SCAN 0.39 eV (18%). At the Si and Ge of a channel, its barriers counted from H₂ in the gas were on average 0.33 eV too low (21%), and its energies to free an H atom 0.48 eV too high (18%). Some of the measured barriers count from H₂ dissolved in the oxide, which could move that first error by 0.1 eV (6%) either way. Those are all in Si, SiGe, SiC or SiO₂, and no other material's, passivant's or step's energy was checked. r²SCAN's anharmonic X–H stretches were on average 2.6% from 12 measured ones, some of them on free surfaces. That failed our check, as it did no better between like cases than predicting no change. Against 10 measured levels of dangling bonds at Si and SiC under SiO₂, HSE06 was 0.58 eV off on average (28% of the gap). That failed our check, as it did no better between like cases than predicting no change. On Si its +1/0 levels were on average 0.31 eV too low (28%), and its 0/−1 levels 0.13 eV too high (12%). On SiC those of a C adatom over a second-layer C, which may not be the measured centre, were 2.01 eV too high (62%). Against 46 measured levels of main-group defects in bulk crystals, placed in the middle of such stacks' channels, HSE06 gave a value for 43, and was 0.13 eV off on average (7% of the gap). That missed our marks, but beat predicting no change between like cases. Against 24 measured levels of transition metals placed likewise, HSE06 was 0.18 eV off on average (13% of the gap). That passed our check. Against 9 measured levels in insulators, which are less surely assigned, HSE06 gave a value for 7, and was 0.54 eV off on average (8% of the insulator's calculated gap), mostly too low. That missed our marks, but beat predicting no change between like cases. Against 36 measured valence offsets at insulators, HSE06 was 0.73 eV off on average (36% of their size), mostly too low. That missed our marks, but beat predicting no change between like cases. HSE06's isotropic hyperfine couplings were a median of 22% from 9 measured ones. That missed our marks, but beat predicting no change between like cases."], "members": [{"member": "at a depth of 0.4 Å (O134, which was bonded to three Al)", "note": "At mid-gap HSE06 has the charge +2 when bare, and +1 with the passivant.", "HSE06": 3.47, "HISS": 3.58, "r²SCAN": 4.19}, {"member": "at a depth of 1.3 Å (O101, which was bonded to two Al and one Ga)", "note": "At mid-gap HSE06 has the charge +2 when bare, and +1 with the passivant. Bare: In r²SCAN charge +2 lies 1.17 eV lower, by its relaxation alone, once the defect has moved to a site nearby, which isn't counted here. ", "HSE06": 4.54, "HISS": 4.79, "r²SCAN": 5.21}, {"member": "at a depth of 2.2 Å (O122, which was bonded to two Al and one In)", "note": "At mid-gap HSE06 has the charge +2 when bare, and +1 with the passivant. Bare: In r²SCAN charge +2 lies 1.57 eV lower, by its relaxation alone, once the defect has moved to a site nearby, which isn't counted here.", "HSE06": 4.48, "HISS": 4.59, "r²SCAN": 5.14}, {"member": "at a depth of 5.2 Å (O79, which was bonded to four Al)", "note": "At mid-gap HSE06 has the charge +2 when bare, and +1 with the passivant. Bare: In r²SCAN charge +2 lies 0.52 eV lower, by its relaxation alone, once the defect has moved to a site nearby, which isn't counted here. ", "HSE06": 4.42, "HISS": 4.43, "r²SCAN": 5.09}], "agreement": {"margin": 0.05, "all methods": {"on_each_member's_sign": {"agree": 4, "disagree": 0}, "on_each_pair's_order": {"agree": 5, "disagree": 0, "too_close_to_tell": 1}}, "HISS against HSE06": {"on_each_member's_sign": {"agree": 4, "disagree": 0}, "on_each_pair's_order": {"agree": 6, "disagree": 0}, "mean_difference": 0.12, "mean_absolute_difference_as_percent_of_the_mean_size": 2.8, "mean_absolute_difference_in_changes_between_members_as_percent_of_their_mean_size": 22.0}, "r²SCAN against HSE06": {"on_each_member's_sign": {"agree": 4, "disagree": 0}, "on_each_pair's_order": {"agree": 5, "disagree": 0, "too_close_to_tell": 1}, "mean_difference": 0.68, "mean_absolute_difference_as_percent_of_the_mean_size": 16.1, "mean_absolute_difference_in_changes_between_members_as_percent_of_their_mean_size": 5.5}}}, {"quantity": "the energy that passivation takes up, in eV, with atoms exchanged with their elements and the Fermi level at mid-gap in amorphous In₃GaZn₂O₈", "methods_and_checks": ["Plane-wave PAW DFT, with waves that fade out about a cutoff of 510 eV and end at 561, the one k-point (¼, ¼, ¼) and 0.01 eV of Gaussian smearing. The meta-GGA r²SCAN and the screened hybrid HSE06 each relaxed all the atoms, at a fixed lattice. The learned potential PET-MAD proposed the forms. Each defect is in its lowest held charge, and a group such as OH is whole unless a note says otherwise. A layer's band edges are calculated apart, in the same functional on a k-mesh, and lined up by the potential at its inner atoms. They are the bulk material's, and lack a thin layer's confinement, though a monolayer's are those of the lone sheet. A crystal's have r²SCAN's shift from spin–orbit coupling, which nothing else has, and a glass's lie in the tails of its bands. Against 10 measured activation energies of H₂'s reaction with dangling bonds and of the H's loss, with zero-point terms, HSE06 was 0.35 eV off on average (16% of their size). That missed our marks, but beat predicting no change between like cases. The others' mean misses were: HISS 0.36 eV (17%), r²SCAN 0.39 eV (18%). At the Si and Ge of a channel, its barriers counted from H₂ in the gas were on average 0.33 eV too low (21%), and its energies to free an H atom 0.48 eV too high (18%). Some of the measured barriers count from H₂ dissolved in the oxide, which could move that first error by 0.1 eV (6%) either way. Those are all in Si, SiGe, SiC or SiO₂, and no other material's, passivant's or step's energy was checked. r²SCAN's anharmonic X–H stretches were on average 2.6% from 12 measured ones, some of them on free surfaces. That failed our check, as it did no better between like cases than predicting no change. Against 10 measured levels of dangling bonds at Si and SiC under SiO₂, HSE06 was 0.58 eV off on average (28% of the gap). That failed our check, as it did no better between like cases than predicting no change. On Si its +1/0 levels were on average 0.31 eV too low (28%), and its 0/−1 levels 0.13 eV too high (12%). On SiC those of a C adatom over a second-layer C, which may not be the measured centre, were 2.01 eV too high (62%). Against 46 measured levels of main-group defects in bulk crystals, placed in the middle of such stacks' channels, HSE06 gave a value for 43, and was 0.13 eV off on average (7% of the gap). That missed our marks, but beat predicting no change between like cases. Against 24 measured levels of transition metals placed likewise, HSE06 was 0.18 eV off on average (13% of the gap). That passed our check. Against 9 measured levels in insulators, which are less surely assigned, HSE06 gave a value for 7, and was 0.54 eV off on average (8% of the insulator's calculated gap), mostly too low. That missed our marks, but beat predicting no change between like cases. Against 36 measured valence offsets at insulators, HSE06 was 0.73 eV off on average (36% of their size), mostly too low. That missed our marks, but beat predicting no change between like cases. HSE06's isotropic hyperfine couplings were a median of 22% from 9 measured ones. That missed our marks, but beat predicting no change between like cases."], "members": [{"member": "at a depth of 0.4 Å (O134, which was bonded to three Al)", "note": "At mid-gap HSE06 has the charge +2 when bare, and +1 with the passivant.", "HSE06": -2.69, "HISS": -2.93, "r²SCAN": -3.33}, {"member": "at a depth of 1.3 Å (O101, which was bonded to two Al and one Ga)", "note": "At mid-gap HSE06 has the charge +2 when bare, and +1 with the passivant. Bare: In r²SCAN charge +2 lies 1.17 eV lower, by its relaxation alone, once the defect has moved to a site nearby, which isn't counted here. ", "HSE06": -3.76, "HISS": -4.14, "r²SCAN": -4.35}, {"member": "at a depth of 2.2 Å (O122, which was bonded to two Al and one In)", "note": "At mid-gap HSE06 has the charge +2 when bare, and +1 with the passivant. Bare: In r²SCAN charge +2 lies 1.57 eV lower, by its relaxation alone, once the defect has moved to a site nearby, which isn't counted here.", "HSE06": -3.71, "HISS": -3.94, "r²SCAN": -4.29}, {"member": "at a depth of 5.2 Å (O79, which was bonded to four Al)", "note": "At mid-gap HSE06 has the charge +2 when bare, and +1 with the passivant. Bare: In r²SCAN charge +2 lies 0.52 eV lower, by its relaxation alone, once the defect has moved to a site nearby, which isn't counted here. ", "HSE06": -3.64, "HISS": -3.78, "r²SCAN": -4.23}], "agreement": {"margin": 0.05, "all methods": {"on_each_member's_sign": {"agree": 4, "disagree": 0}, "on_each_pair's_order": {"agree": 5, "disagree": 0, "too_close_to_tell": 1}}, "HISS against HSE06": {"on_each_member's_sign": {"agree": 4, "disagree": 0}, "on_each_pair's_order": {"agree": 5, "disagree": 0, "too_close_to_tell": 1}, "mean_difference": -0.247, "mean_absolute_difference_as_percent_of_the_mean_size": 7.2, "mean_absolute_difference_in_changes_between_members_as_percent_of_their_mean_size": 22.3}, "r²SCAN against HSE06": {"on_each_member's_sign": {"agree": 4, "disagree": 0}, "on_each_pair's_order": {"agree": 5, "disagree": 0, "too_close_to_tell": 1}, "mean_difference": -0.6, "mean_absolute_difference_as_percent_of_the_mean_size": 17.4, "mean_absolute_difference_in_changes_between_members_as_percent_of_their_mean_size": 5.5}}}]}